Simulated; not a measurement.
{"formula": "C13H9FO3", "space_group": "P-1", "property": "effective masses", "method": {"name": "r²SCAN+rVV10 without spin–orbit coupling or phonons, as the bare bands' conductivity masses, averaged over each edge's carriers at 300 K", "program": "The DFT code and BoltzTraP2 26.3.1"}, "notes": ["A carrier's mass is the harmonic mean over directions.", "The distance to the next band is the least at one k-point, among the states within 0.1 eV of the edge.", "A density-of-states mass gives the effective density of states at 300 K, and can lie under the conductivity mass where a band isn't parabolic.", "Coordinates of k are in the reciprocal axes of the conventional cell.", "The remaining notes are on the crystal's structure and ground state.", "In a crystal of molecules, the gap in r²SCAN+rVV10 was typically 35 to 45% narrower than by G₀W₀ in our tests."], "values": {"electron_mass_mₑ": 5.7, "electron_masses_by_direction_mₑ": {"at 13° from [1−10]": 3.1, "at 9° from [110]": 5.9, "at 8° from the normal to the ab plane": 36}, "electron_density_of_states_mass_mₑ": 4.7, "effective_density_of_conduction_states_at_300_K_per_cm3": 2.5e+20, "conduction_bottom_at": "zone-boundary point k = (0.5, 0, −0.5)", "distance_to_the_next_conduction_band_eV": 0.14, "hole_mass_mₑ": 5.8, "hole_masses_by_direction_mₑ": {"at 6° from [11−1]": 2.7, "at 15° from a": 9.1, "at 24° from [111]": 30}, "hole_density_of_states_mass_mₑ": 6.3, "effective_density_of_valence_states_at_300_K_per_cm3": 4e+20, "valence_top_at": "zone-boundary point k = (0, 0.5, −0.5)", "distance_to_the_next_valence_band_eV": 0.06}, "structure": {"cell": {"a": 5.707, "b": 7.746, "c": 11.906, "alpha": 91.19, "beta": 97.84, "gamma": 104.77}, "sites": [["C", "2i", 0.014, 0.3426, 0.3224], ["C", "2i", 0.0919, 0.6543, 0.2864], ["C", "2i", 0.0973, 0.3295, 0.6548], ["C", "2i", 0.1497, 0.4906, 0.2756], ["C", "2i", 0.1815, 0.6444, 0.6216], ["C", "2i", 0.2291, 0.6969, 0.0554], ["C", "2i", 0.2346, 0.4789, 0.6104], ["C", "2i", 0.2789, 0.1134, 0.9237], ["C", "2i", 0.3196, 0.8015, 0.57], ["C", "2i", 0.3474, 0.7945, 0.1557], ["C", "2i", 0.3585, 0.6912, 0.9653], ["C", "2i", 0.3979, 0.2136, 0.0219], ["C", "2i", 0.4093, 0.1095, 0.8337], ["H", "2i", 0.0612, 0.2161, 0.3169], ["H", "2i", 0.0365, 0.6284, 0.0479], ["H", "2i", 0.0889, 0.039, 0.9171], ["H", "2i", 0.1316, 0.1996, 0.6434], ["H", "2i", 0.2998, 0.4798, 0.2319], ["H", "2i", 0.2716, 0.6186, 0.8854], ["H", "2i", 0.3239, 0.0321, 0.7553], ["H", "2i", 0.3817, 0.4661, 0.5652], ["H", "2i", 0.4075, 0.1091, 0.5104], ["O", "2i", 0.2205, 0.8078, 0.2454], ["O", "2i", 0.2626, 0.9454, 0.5692], ["O", "2i", 0.4927, 0.2224, 0.4755], ["F", "2i", 0.2723, 0.2164, 0.1104]], "relaxed_in": "r²SCAN+rVV10", "starting_structure": "a measured one from the Crystallography Open Database"}, "ground_state": {"method": "r²SCAN+rVV10", "program": "dft", "energy_above_hull_meV_per_atom": 236, "magnetic_order": "none"}, "notes_on_the_results": {"on_the_method": {"known_error": "We have no test on crystals of molecules or on bands as narrow as its electrons' and holes', whose masses depend strongly on the functional, and whose real carriers often hop as small polarons."}}, "run_times": {"this_property": ["r²SCAN+rVV10 single point with band energies, 5 runs (52 atoms, 24 k-points): from 13 s (bands at 53 k-points) to 58 s (bands at 320 k-points) on 16 vCPUs, summing to 2.6 min.", "BoltzTraP2, band interpolation and Boltzmann transport (52 atoms, 5 bands, 382 irreducible k-points): 6 s on 4 vCPUs (AMD EPYC).", "Together these used 42 vCPU-minutes."]}}